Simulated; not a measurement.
{"formula": "MgCd3O4", "space_group": "Pmmm", "property": "point defect", "of": {"defect": "Li on Cd's site", "site": ["Cd", "2t", 0.5, 0.5, 0.2448]}, "method": {"name": "HSE06 supercell at one k-point, with the atoms held where r²SCAN left them after a search in PBEsol, and corrected for its size", "program": "VASP 6.6.1, with our DFT code for the band gap and the permittivities, and pydefect 0.10.1 for the correction"}, "notes": ["Only the nearest neighbours are listed, so longer bonds may be left out.", "A shallow level's depth isn't the hybrid's own, since the model takes its mass and permittivity from the study in r²SCAN.", "The remaining notes are on the crystal's structure and ground state.", "The gap of an oxide of Zn, Cd, In or tetravalent Sn in r²SCAN is often half the real one."], "caution": "Some of these results are doubtful; see the notes after them.", "values": {"host_band_gap_eV": 1.29, "stable_charges": [0, -1], "transition_levels": [{"charges": "0/-1", "above_valence_band_eV": 0.01, "below_conduction_band_eV": 1.27, "kind": "shallow acceptor"}]}, "structure": {"cell": {"a": 3.233, "b": 4.614, "c": 6.56}, "sites": [["Mg", "1a", 0, 0, 0], ["Cd", "1c", 0, 0, 0.5], ["Cd", "2t", 0.5, 0.5, 0.2448], ["O", "1e", 0, 0.5, 0], ["O", "1g", 0, 0.5, 0.5], ["O", "2s", 0.5, 0, 0.2247]], "relaxed_in": "r²SCAN", "starting_structure": "a calculated one from the Open Quantum Materials Database"}, "ground_state": {"method": "r²SCAN", "program": "our DFT code", "energy_above_hull_meV_per_atom": 66, "magnetic_order": "none"}, "notes_on_the_results": {"notes": ["Charges from +1 to −1 were calculated, in a supercell of 80 atoms whose images lie 10.3 Å apart. There, at one mean-value k-point, away from Γ, VASP relaxed ten defect structures with PBEsol, and then, with r²SCAN, the best at each charge that the defect held. A relaxation stops, often at its first step in the second functional, once it is predicted to gain under 4 meV more in the first or 8 meV in the second, and that gain is counted. One that runs out of steps may have up to 50 meV left. The size correction (after Kumagai and Oba) uses a static permittivity of 17 to 71 by axis. Of two sites it is on the one that is lowest at a charge of −1, by 0.02 eV in PBEsol. Its other charges were started only there, and on another site its levels may differ.", "VASP then ran HSE06 on two of the defect's structures and on the perfect cell, with the atoms held. Those are the states that were stable in r²SCAN or might become so, and the hybrid hasn't tested any other charge. The valence-band top is the perfect cell's highest level, moved by r²SCAN's step from its k-point to the true top, and the gap of 1.3 eV is HSE06's by our DFT code.", "As the Fermi level rises through the gap, the defect's charge goes from 0 to −1. (0/−1) is shallow: no deeper state of its hole was found, and a hydrogen-like model with a calculated band mass of 0.75 free-electron masses binds it by roughly 0.012 eV. No positive state was found to be stable in the gap.", "Counting from the valence-band top, the study from r²SCAN's energies, in the same gap, has (0/−1) shallow, about 0.012 eV from the valence-band top by a hydrogen-like model.", "At a charge of −1, it has 6 O at 2.12 to 2.43 Å, where Cd had 6 O at 2.28 to 2.33 Å.", "In HSE06 some of the charge is in a band at a charge of 0, so that state is left out.", "These further numbers aren't settled. A state at a charge of 0 isn't counted, since some of the charge is in a band. If it is counted, then by HSE06's own states, at 0 and −1, (0/−1) lies 0.03 eV inside the valence band. The energy of so spread a hole depends on the cell. At its one k-point, the perfect crystal's highest filled level lies 0.25 eV below the valence-band top, and the hole gains up to 0.13 eV by exchange with itself.", "Another form of this crystal is 5 meV per atom lower, so this one may be unstable to a distortion that this supercell can't hold."], "on_the_method": {"known_error": "Only two deep acceptors' levels were checked, which were 0.06 and 0.13 eV deeper than measured."}}, "run_times": {"this_property": ["Our DFT code, r²SCAN single point (8 atoms, 96 k-points): 7 s on 4 vCPUs (Intel Xeon).", "Our DFT code, HSE06 single point with band energies (8 atoms, 144 k-points, bands at 3 k-points): 56 s on 16 vCPUs (Intel Xeon).", "Our DFT code, r²SCAN single point with band energies (8 atoms, 250 k-points, bands at 4 k-points): 12 s on 4 vCPUs (Intel Xeon).", "Our DFT code, r²SCAN DFPT Γ-point phonons, permittivity and Born charges with their ground state (8 atoms, 360 k-points, further k-points of its own for the field's response): 77 s on 16 vCPUs (Intel Xeon).", "Our DFT code, r²SCAN DFPT Γ-point phonons with their ground state (8 atoms, 1,540 k-points): 74 s on 16 vCPUs (Intel Xeon).", "pydefect, finite-size charge corrections, 14 runs: 2 to 3 s each on 4 vCPUs (AMD EPYC), summing to 33 s.", "Its runs, timed or not, include those on the perfect crystal, and the semilocal search for the defect's structures."]}}